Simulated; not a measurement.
{"formula": "K3AlAs2", "space_group": "P-1", "property": "point defect", "of": {"defect": "Al on As's site", "site": ["As", "2i", 0.3023, 0.6635, 0.8147]}, "method": {"name": "DD-RSH-CAM supercell at one k-point, with the atoms held where r²SCAN+rVV10 left them after a search in PBEsol, and corrected for its size", "program": "VASP 6.6.1, with our DFT code for the band gap and the permittivities, and pydefect 0.10.1 for the correction"}, "notes": ["Each charge's spin was chosen at a k-point that splits degenerate levels, and in PBEsol unless another came close there, so a higher one may be the true one. Only the nearest neighbours are listed, so longer bonds may be left out."], "caution": "Some of these results are doubtful; see the notes after them.", "structure": {"cell": {"a": 8.983, "b": 12.05, "c": 15.443, "alpha": 96.96, "beta": 106.77, "gamma": 108}, "sites": [["K", "2i", 0.0122, 0.2611, 0.317], ["K", "2i", 0.0182, 0.101, 0.6941], ["K", "2i", 0.0698, 0.3923, 0.5897], ["K", "2i", 0.1531, 0.5812, 0.9757], ["K", "2i", 0.1701, 0.0747, 0.1562], ["K", "2i", 0.2157, 0.5809, 0.257], ["K", "2i", 0.3061, 0.8743, 0.9796], ["K", "2i", 0.3323, 0.7443, 0.6179], ["K", "2i", 0.3847, 0.3994, 0.8519], ["K", "2i", 0.3994, 0.8793, 0.4155], ["K", "2i", 0.4198, 0.0698, 0.7543], ["K", "2i", 0.4643, 0.4178, 0.3086], ["Al", "2i", 0.0867, 0.2318, 0.9468], ["Al", "2i", 0.1683, 0.1109, 0.5098], ["Al", "2i", 0.4173, 0.3559, 0.5088], ["Al", "2i", 0.4287, 0.2815, 0.0771], ["As", "2i", 0.1337, 0.9061, 0.54], ["As", "2i", 0.172, 0.7942, 0.1586], ["As", "2i", 0.2269, 0.373, 0.0948], ["As", "2i", 0.2775, 0.1284, 0.9315], ["As", "2i", 0.2852, 0.5112, 0.4614], ["As", "2i", 0.3023, 0.6635, 0.8147], ["As", "2i", 0.3071, 0.1582, 0.3916], ["As", "2i", 0.3661, 0.2797, 0.646]], "relaxed_in": "r²SCAN+rVV10", "starting_structure": "a measured one from the Crystallography Open Database"}, "values": {"host_band_gap_eV": 1.61, "stable_charges": [1, 0, -1], "transition_levels": [{"charges": "+1/0", "above_valence_band_eV": 0.45, "below_conduction_band_eV": 1.16}, {"charges": "0/-1", "above_valence_band_eV": 1.06, "below_conduction_band_eV": 0.55}]}, "ground_state": {"method": "r²SCAN+rVV10", "program": "our DFT code", "energy_above_hull_meV_per_atom": 0, "magnetic_order": "none"}, "notes_on_the_results": {"notes": ["Charges from +2 to −2 were calculated, in a supercell of 96 atoms whose images lie 12.6 Å apart. There, at one mean-value k-point, away from Γ, VASP relaxed 18 defect structures with PBEsol, and then, with r²SCAN+rVV10, the best at each charge that the defect held. A relaxation stops, often at its first step in the second functional, once it is predicted to gain under 4 meV more in the first or 8 meV in the second, and that gain is counted. One that runs out of steps may have up to 50 meV left. The size correction (after Kumagai and Oba) uses a static permittivity of 9.0 to 13.5 by axis. Of three sites it is on the one that is lowest at a charge of −2, by 0.99 and 1.02 eV in PBEsol. Its other charges were started only there, and on another site its levels may differ. Of the eight sites that As has, only three were calculated.", "VASP then ran DD-RSH-CAM on five of the defect's structures and on the perfect cell, with the atoms held. Those are the states that were stable in r²SCAN or might become so, and the hybrid hasn't tested any other charge. The valence-band top is the perfect cell's highest level, moved by r²SCAN's step from its k-point to the true top, and the gap of 1.6 eV is DD-RSH-CAM's by our DFT code. DD-RSH-CAM's share of exact exchange falls from 100% at short range to 18% at long range, which is the inverse of the crystal's electronic permittivity, and is half way between at 0.4 Å.", "As the Fermi level rises through the gap, the defect's charge goes from +1 to 0, then −1. (+1/0) lies 0.45 eV above the valence-band top and 1.16 eV below the conduction-band bottom. (0/−1) lies 1.06 eV above the valence-band top and 0.55 eV below the conduction-band bottom.", "Counting from the valence-band top, the study from r²SCAN+rVV10's energies, in HSE06's gap of 1.2 eV, has (+1/0) at 0.13 eV; (0/−1) at 0.73 eV. That puts (+1/0) 1.02 eV and (0/−1) 0.42 eV below HSE06's conduction-band bottom.", "At a charge of −1, with one unpaired electron and 48% of the atoms' spin on one Al and one K, it has 1 Al at 2.53 Å and 6 K at 3.38 to 3.58 Å, where As had 1 Al at 2.34 Å and 6 K at 3.26 to 3.56 Å. At a charge of 0, with two unpaired electrons and 32% of the atoms' spin on one Al, it has 1 Al at 2.60 Å and 6 K at 3.39 to 3.66 Å, where As had 1 Al at 2.34 Å and 6 K at 3.26 to 3.56 Å. At a charge of +1, with one unpaired electron and 60% of the atoms' spin on one Al, one K and one As, it has 1 Al at 2.48 Å, 1 As at 2.74 Å and 2 K at 3.39 to 3.49 Å, where As had 1 Al at 2.34 Å and 3 K at 3.26 to 3.48 Å (of which 1 K is now 3.74 Å away), and lies 0.6 Å off the site, and one Al atom has moved 1.3 Å off its site.", "Another form of this crystal is 3 meV per atom lower, so this one may be unstable to a distortion that this supercell can't hold.", "The remaining notes are on the crystal's structure and ground state.", "At its size, the gap in r²SCAN+rVV10 is typically 20 to 40% too narrow, by our tests, and can be under half the real one."], "on_the_method": {"known_error": "This sort of defect wasn't checked systematically, but donors' levels deeper than 0.1 eV were 0.4 eV from measured ones on average, and anion vacancies' 0.2 eV."}}, "run_times": {"this_property": ["Our DFT code, r²SCAN DFPT permittivity and Born charges with their ground state (48 atoms, 18 k-points, further k-points of its own for the field's response): 18 min on 16 vCPUs (Intel Xeon).", "Our DFT code, RPA@r²SCAN dielectric matrix at one q-point with its ground state (48 atoms, 1 k-point, 6,178 empty bands, 100 eV screening cutoff): 13 min on 16 vCPUs (Intel Xeon).", "Our DFT code, DD-RSH-CAM single point (48 atoms, 4 k-points): 12 min on 32 vCPUs (AMD EPYC).", "Our DFT code, r²SCAN single point, 2 runs (48 atoms): 19 s (8 k-points) and 29 s (30 k-points) on 16 vCPUs.", "Our DFT code, r²SCAN single point with band energies, 3 runs (48 atoms, 18 k-points): from 20 s (bands at 7 k-points) to 2.4 min (bands at 94 k-points) on 16 vCPUs, summing to 3.6 min.", "Our DFT code, HSE06 single point (48 atoms, 4 k-points): 14 min on 32 vCPUs (Intel Xeon).", "Our DFT code, r²SCAN DFPT Γ-point phonons, permittivity and Born charges with their ground state (48 atoms, 18 k-points, further k-points of its own for the field's response): 93 min on 16 vCPUs (Intel Xeon).", "pydefect, finite-size charge corrections, 21 runs: 2 to 4 s each on 4 vCPUs (AMD EPYC), summing to 52 s.", "Its runs, timed or not, include those on the perfect crystal, and the semilocal search for the defect's structures."]}}